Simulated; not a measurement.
{"formula": "SrGa2I8", "space_group": "C2/m", "property": "effective masses", "method": {"name": "r²SCAN+rVV10 without spin–orbit coupling or phonons, as the bare bands' conductivity masses, averaged over each edge's carriers at 300 K", "program": "The DFT code and BoltzTraP2 26.3.1", "known_error": "We have no test on bands as narrow as its holes', whose masses depend strongly on the functional, and whose real carriers often hop as small polarons, while in our tests the electrons' masses of 12 semiconductors were 8% off HSE06's."}, "notes": ["A carrier's mass is the harmonic mean over directions.", "The distance to the next band is the least at one k-point, among the states within 0.1 eV of the edge.", "Spin–orbit coupling on its heavy atoms can change the masses markedly.", "Coordinates of k are in the reciprocal axes of the conventional cell.", "The remaining notes are on the crystal's structure and ground state.", "The gap of a halide in r²SCAN+rVV10 is typically 25 to 35% too narrow, by our tests.", "With spin–orbit coupling a gap in r²SCAN+rVV10 is usually too narrow, so it needn't be nearer the real one than the gap without."], "caution": "Some of these results are doubtful; see the notes after them.", "structure": {"cell": {"a": 14.145, "b": 9.917, "c": 7.195, "beta": 99.68}, "sites": [["Sr", "2a", 0, 0, 0], ["Ga", "4i", 0.2009, 0, 0.6623], ["I", "4i", 0.198, 0, 0.3026], ["I", "4i", 0.3761, 0, 0.8089], ["I", "8j", 0.1093, 0.2086, 0.7539]], "relaxed_in": "r²SCAN+rVV10", "starting_structure": "a calculated one from the Open Quantum Materials Database"}, "values": {"electron_mass_mₑ": 0.67, "electron_masses_by_direction_mₑ": {"normal to the bc plane": 0.39, "along b": 0.8, "along c": 1.6}, "electron_density_of_states_mass_mₑ": 0.78, "effective_density_of_conduction_states_at_300_K_per_cm3": 1.7e+19, "conduction_bottom_at": "zone-boundary point k = (0, 0, 0.5)", "distance_to_the_next_conduction_band_eV": 0.51, "hole_mass_mₑ": 3.5, "hole_masses_by_direction_mₑ": {"at 10° from [101]": 2.3, "at 26° from [10−1]": 3.8, "along b": 6.7}, "hole_density_of_states_mass_mₑ": 7.0, "effective_density_of_valence_states_at_300_K_per_cm3": 4.7e+20, "valence_top_at": "zone-boundary point k = (0.5, 0.5, −0.5)", "distance_to_the_next_valence_band_eV": 0.0}, "ground_state": {"method": "r²SCAN+rVV10", "program": "dft", "energy_above_hull_meV_per_atom": 24, "magnetic_order": "none"}, "notes_on_the_results": {"notes": ["With spin–orbit coupling the valence top is at Γ, so the holes' masses may differ from these.", "The remaining notes are on the crystal's structure and ground state.", "The crystal lies 24 meV per atom above another structure of this formula, one built by analogy with a form of SrAl₂Cl₈, in space group P2/c."]}, "run_times": {"this_property": ["r²SCAN+rVV10 single point with band energies, 6 runs (11 atoms, 24 k-points): from 10 s (bands at 32 k-points) to 73 s (bands at 320 k-points) on 16 vCPUs (Intel Xeon), summing to 3.5 min.", "r²SCAN+rVV10 single point with band energies (11 atoms, 24 k-points, bands at 1 k-point): 19 s on 4 vCPUs (Intel Xeon).", "BoltzTraP2, band interpolation and Boltzmann transport (11 atoms, 9 bands, 519 irreducible k-points): 14 s on 4 vCPUs (Intel Xeon).", "Together these used 58 vCPU-minutes."]}}